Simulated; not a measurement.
{"formula": "V6AlSb", "space_group": "Amm2", "property": "magnetic ordering temperature, exchange couplings and magnons", "method": {"name": "r²SCAN linear response, with a classical Monte Carlo", "program": "The DFT code and UppASD 6.0.2"}, "notes": ["The spins are turned slightly, with all the electrons free to relax, and the energy is mapped on E = −Σ J e·e over pairs of unit vectors, so a positive J favours parallel spins.", "The response is on a k-mesh of 972 points, with 92 empty bands and a smearing of 0.1 eV.", "The model leaves out anisotropy, which can hold a collinear order against a small gain.", "The Curie–Weiss temperature is much rougher than an ordering temperature, and can have the wrong sign where couplings compete.", "A coupling's neighbours are the number of such pairs that an atom of its first site has, on average.", "An element's sites are numbered as they come in the structure.", "The values leave out spin–orbit coupling."], "caution": "Some of these results are doubtful; see the notes after them.", "structure": {"cell": {"a": 4.36, "b": 5.878, "c": 9.014}, "sites": [["V", "2a", 0, 0, 0], ["V", "2b", 0.5, 0, 0.2641], ["V", "4d", 0, 0.23, 0.2309], ["V", "4e", 0.5, 0.2486, 0.0308], ["Al", "2a", 0, 0, 0.4788], ["Sb", "2b", 0.5, 0, 0.7845]], "relaxed_in": "r²SCAN", "starting_structure": "a calculated one from the Alexandria database"}, "values": {"curie_temperature_K": null, "mean_field_temperature_K": null, "curie_weiss_temperature_K": -132, "model_keeps_the_order": false, "magnon_bandwidth_meV": null, "mean_spins_within_spheres_μB": {"V1": 0.39, "V2": 0.31, "V4": 0.57}, "chief_couplings": [{"pair": "V2–V4", "distance_Å": 2.56, "neighbours": 2, "spins": "opposed", "J_meV": -6.4}, {"pair": "V2–V4", "distance_Å": 2.82, "neighbours": 2, "spins": "opposed", "J_meV": -4.9}, {"pair": "V1–V4", "distance_Å": 2.64, "neighbours": 4, "spins": "opposed", "J_meV": -8.8}, {"pair": "V4–V4", "distance_Å": 2.92, "neighbours": 1, "spins": "parallel", "J_meV": -10.0}, {"pair": "V4–V4", "distance_Å": 2.96, "neighbours": 1, "spins": "parallel", "J_meV": -8.9}, {"pair": "V4–V4", "distance_Å": 4.36, "neighbours": 2, "spins": "parallel", "J_meV": 7.7}, {"pair": "V4–V4", "distance_Å": 5.27, "neighbours": 2, "spins": "parallel", "J_meV": -5.5}, {"pair": "V1–V2", "distance_Å": 3.23, "neighbours": 2, "spins": "parallel", "J_meV": 0.8}]}, "ground_state": {"method": "r²SCAN", "program": "dft", "energy_above_hull_meV_per_atom": 93, "magnetic_order": "ferrimagnetic", "kind_of_order_is_decided_in_this_method": false}, "notes_on_the_results": {"notes": ["In this calculation it is a metal. The moment on V3 (0.16 μB) counts as induced, and not as a spin.", "All of one atom's couplings add up to: V1 +51.8, V2 +34.2, V4 +24.1 meV. In such a sum each counts as positive where it favours this order. The model fades them out between 7 and 14 Å, and each sum is of the faded ones, though the chief couplings are given whole. Couplings that aren't listed change these sums markedly. In the model, parallel spins lie 33 meV per spin above this order, with the structure held.", "Cooled in UppASD, the model ends in a spiral or canted state, 12 meV per spin below this order. That gain is 41.7% of the cooled state's energy. In that state the V1–V4 pairs at 2.64 Å that are opposed in this order have a mean cosine of −0.32, and the V4–V4 pairs at 5.27 Å that are parallel in this order have a mean cosine of −0.80.", "In a classical Monte Carlo (UppASD) the cooled state orders at 294 K, against 367 K in mean field. Since that state isn't the collinear order that was calculated, neither of its temperatures is given as a value. Couplings from small turns may not hold so far from the calculated order, so they suggest only that turning some spins would lower it. Moments this small change their size as they turn, which the model leaves out, so the temperatures may be wrong by a factor of two or more. In a ferrimagnet the Curie–Weiss temperature describes only the susceptibility far above the transition, and says little about the transition itself.", "The remaining notes are on the crystal's structure and ground state.", "Another structure of this formula, one from the Materials Project in space group Pm-3, lies 30 meV per atom below the crystal.", "The magnetic order is undecided, since the lowest states are too close to rank with confidence. DFT often gives a metal weak moments that the real one lacks, so this one's may not be real."]}, "run_times": {"this_property": ["r²SCAN single point (8 atoms, 120 k-points, spin-polarised, light settings): 14 s on 4 vCPUs (Intel Xeon).", "r²SCAN single point with exchange couplings (8 atoms, 972 k-points, spin-polarised): 86 min on 16 vCPUs (Intel Xeon).", "UppASD, classical Heisenberg Monte Carlo temperature scan with the model's ground state (4 spins and 784 couplings per cell, supercells of some thousands of spins): 53 s on 16 vCPUs (AMD EPYC).", "Together these used 23 vCPU-hours."]}}